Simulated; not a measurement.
{"formula": "Y3Cu2Al4", "space_group": "C2/m", "property": "Bader charges", "method": {"name": "r²SCAN, with Bader's analysis of the density", "program": "our DFT code", "known_error": "In our tests on over 100 crystals, our DFT code's and VASP's mean charges of an element differed by 0.01 e in the median, and by about 0.3 e at most, in perchlorates, where our DFT code's match a calculation with all the electrons."}, "notes": ["Sites are numbered by element in the order of the structure's list, and are given only where an element's atoms differ by 0.05 e or more.", "A Bader charge is not an oxidation state: in a salt it's usually smaller, and in an alloy it also counts how the atoms share the space.", "Our own script averages the atoms' charges, and gives any maximum of the density on a bond between two like atoms of a non-metal or metalloid to those atoms.", "Electrons between the atoms, as in an electride, count as an atom's unless the density has a maximum there."], "values": {"mean_charges_e": {"Y": 1.57, "Cu": -1.66, "Al": -0.35}, "charges_of_unlike_sites_e": {"Al1": -0.26, "Al2": -0.43}, "mean_basin_volumes_Å3": {"Y": 16.4, "Cu": 24.6, "Al": 20.9}}, "structure": {"cell": {"a": 10.532, "b": 4.425, "c": 8.438, "beta": 112.21}, "sites": [["Y", "2a", 0, 0, 0], ["Y", "4i", 0.3252, 0, 0.3486], ["Cu", "4i", 0.4052, 0, 0.7339], ["Al", "4i", 0.0312, 0, 0.3624], ["Al", "4i", 0.2703, 0, 0.9257]], "relaxed_in": "r²SCAN", "starting_structure": "a calculated one from the Alexandria database"}, "ground_state": {"method": "r²SCAN", "program": "our DFT code", "energy_above_hull_meV_per_atom": 40, "magnetic_order": "none"}, "run_times": {"this_property": ["Our DFT code, r²SCAN single point with Bader charges (9 atoms, 576 k-points): 13 s on 16 vCPUs (AMD EPYC)."]}}